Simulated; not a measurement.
{"formula": "GdRuO3", "space_group": "Pnma", "property": "electric field gradients and quadrupole couplings", "method": {"name": "r²SCAN", "program": "dft", "known_error": "In our tests on 74 crystals, none a known magnet or with a U, 83 quadrupole couplings lay typically 10% from the measured ones, but small ones can be far off, and in four salts with nearly degenerate d orbitals Fe's Mössbauer splittings were mostly 1.6 to 3 times too large."}, "notes": ["The gradients are for atoms at rest. Vzz is the tensor's principal value of largest size. A coupling is the size of eQVzz/h, for the isotope's tabulated quadrupole moment Q (Stone, IAEA, INDC(NDS)-0833, 2021). A site's number counts its element's sites in the structure's order.", "Spin–orbit coupling is left out, which can move the gradients at and beside Gd. In our tests it moved some heavy elements' by next to nothing, and Bi's in Bi₂Se₃ by over half.", "The gradient at Gd is less sure than the known error says: in our tests on three metals, Gd's was 0.4 to 1.6 times the measured one.", "The gradients are those of the magnetic state, whose order, uneven filling of the orbitals or slight distortion can give a site a gradient or an asymmetry that the structure's symmetry forbids. Where it makes a site's atoms differ, the largest is given. An NQR line leaves out the hyperfine field of that order, which would split it.", "The remaining notes are on the crystal's structure and ground state.", "r²SCAN can choose the wrong magnetic order, or give one to a crystal that really has none."], "caution": "The crystal's structure or ground state is in some doubt; see the notes after the results.", "structure": {"cell": {"a": 5.944, "b": 7.57, "c": 5.205}, "sites": [["Gd", "4c", 0.0794, 0.25, 0.4679], ["Ru", "4a", 0, 0, 0], ["O", "4c", 0.4464, 0.25, 0.6222], ["O", "8d", 0.1898, 0.555, 0.6795]], "relaxed_in": "r²SCAN", "starting_structure": "a guess, made by putting other elements into another crystal's structure, and relaxing or resizing it with learned potentials"}, "values": {"sites": {"Gd": {"Vzz_1e21_V_per_m2": -14.8, "asymmetry": 0.02, "isotope": "155Gd", "quadrupole_coupling_size_MHz": 455, "highest_NQR_line_MHz": 228}, "Ru": {"Vzz_1e21_V_per_m2": -12.0, "asymmetry": 0.68, "isotope": "101Ru", "quadrupole_coupling_size_MHz": 133, "highest_NQR_line_MHz": 37.1}, "O1": {"Vzz_1e21_V_per_m2": 6.61, "asymmetry": 0.49, "Vzz_axis": "along b", "isotope": "17O", "quadrupole_coupling_size_MHz": 4.09, "highest_NQR_line_MHz": 1.18}, "O2": {"Vzz_1e21_V_per_m2": 8.34, "asymmetry": 0.24, "Vzz_axis": "at 19° to its shortest bond (to Ru)", "isotope": "17O", "quadrupole_coupling_size_MHz": 5.16, "highest_NQR_line_MHz": 1.53}}}, "ground_state": {"method": "r²SCAN", "program": "dft", "energy_above_hull_meV_per_atom": 65, "magnetic_order": "antiferromagnetic", "kind_of_order_is_decided_in_this_method": false}, "notes_on_the_results": {"notes": ["By Löwdin's projections, O1's p orbital along the axis of Vzz holds 1.55 electrons, and the two across it 1.69 each on average; O2's p orbital along the axis of Vzz holds 1.53 electrons, and the two across it 1.71 each on average. These counts move charge from anions to cations, so they compare only between sites with like neighbours, and to about 0.03 electron. In our tests an imbalance of under 0.2 electron followed the gradient poorly.", "The remaining notes are on the crystal's structure and ground state.", "The magnetic order is undecided, since the lowest states are too close to rank with confidence.", "In its magnetic order, a distortion shifts atoms by up to 0.01 Å, which is averaged out in the structure that is given.", "Without a U, the gap in r²SCAN of a compound with moments on an open d shell can be several times too narrow.", "The ground state leaves out spin–orbit coupling, which is strong on Ru, and can change or remove the moments, and with them the order and any gap."]}, "run_times": {"this_property": ["r²SCAN single point with electric field gradients (20 atoms, 400 k-points, spin-polarised): 3.6 min on 16 vCPUs (AMD EPYC).", "r²SCAN single point (20 atoms, 400 k-points, spin-polarised): 3.6 min on 16 vCPUs (AMD EPYC).", "Together these used 1.9 vCPU-hours."]}}